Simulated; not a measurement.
{"formula": "BaSrRu2O8", "space_group": "R-3", "property": "magnetic ordering temperature, exchange couplings and magnons", "method": {"name": "r²SCAN fit to collinear orders' energies, with a classical Monte Carlo", "program": "The DFT code and UppASD 6.0.2", "known_error": "On insulators in our tests, it came within a quarter of the measured ordering temperature for 8 of 17, and was mostly too high."}, "notes": ["The couplings are from the energies of collinear orders, with the relaxed crystal held. 13 runs were made, in cells of up to 24 atoms. The k-meshes have 24 to 49 points.", "The magnons are from linear spin-wave theory without anisotropy.", "The Curie–Weiss temperature is much rougher than an ordering temperature, and can have the wrong sign where couplings compete.", "A coupling's neighbours are the number of such pairs that an atom of its first site has, on average.", "With the same couplings, quantum spins S would have mean-field and Curie–Weiss temperatures (S + 1)/S times as large as these classical ones.", "The remaining notes are on the crystal's structure and ground state.", "r²SCAN can choose the wrong magnetic order, or give one to a crystal that really has none."], "caution": "The crystal's structure or ground state is in some doubt; see the notes after the results.", "values": {"neel_temperature_K": 10, "mean_field_temperature_K": 13, "curie_weiss_temperature_K": -1.9, "model_keeps_the_order": true, "magnon_bandwidth_meV": 4.9, "fastest_magnon_speed_km_per_s": 1.2, "mean_spins_with_what_they_induce_μB": {"Ru": 2.0}, "chief_couplings": [{"pair": "Ru–Ru", "distance_Å": 4.82, "neighbours": 3, "spins": "opposed", "J_meV": -0.27}, {"pair": "Ru–Ru", "distance_Å": 4.98, "neighbours": 3, "spins": "parallel", "J_meV": 0.47}, {"pair": "Ru–Ru", "distance_Å": 5.5, "neighbours": 6, "spins": "parallel", "J_meV": 0.15}, {"pair": "Ru–Ru", "distance_Å": 7.31, "neighbours": 3, "spins": "opposed", "J_meV": -0.36}, {"pair": "Ru–Ru", "distance_Å": 7.42, "neighbours": 3, "spins": "parallel", "J_meV": -0.28}, {"pair": "Ru–Ru", "distance_Å": 8.1, "neighbours": 6, "spins": "opposed", "J_meV": -0.01}]}, "structure": {"cell": {"a": 5.5, "c": 22.365}, "sites": [["Ba", "3a", 0, 0, 0], ["Sr", "3b", 0, 0, 0.5], ["Ru", "6c", 0, 0, 0.2523], ["O", "6c", 0, 0, 0.3314], ["O", "18f", 0.0036, 0.3801, 0.4354]], "relaxed_in": "r²SCAN", "starting_structure": "a calculated one from the Alexandria database"}, "ground_state": {"method": "r²SCAN", "program": "dft", "energy_above_hull_meV_per_atom": 78, "magnetic_order": "antiferromagnetic"}, "notes_on_the_results": {"notes": ["They are fitted to E = −Σ J e·e over pairs of unit vectors, so a positive J favours parallel spins. There are 6 couplings, out to 8.1 Å, which take in those of longer bonds. The fit misses the energies by 0.00 meV per spin, where those energies span 2.9 meV per spin.", "All of one atom's couplings add up to: Ru +3.42 meV. In such a sum each counts as positive where it favours this order. In the model, parallel spins lie 2.0 meV per spin above this order, with the structure held.", "In the model this order is stable against every small turn, so no spiral, canting or other order lies lower.", "The remaining notes are on the crystal's structure and ground state.", "Without a U, the gap in r²SCAN of a compound with moments on an open d shell can be several times too narrow.", "The ground state leaves out spin–orbit coupling, which is strong on Ru, and can change or remove the moments, and with them the order and any gap."]}, "run_times": {"this_property": ["r²SCAN single point, 11 runs (24 atoms, spin-polarised): from 7 s (49 k-points) to 16 s (24 k-points) on 16 vCPUs (AMD EPYC), summing to 1.9 min.", "r²SCAN single point, 2 runs (12 atoms, 49 k-points, spin-polarised): 8 to 10 s each on 4 vCPUs (AMD EPYC).", "UppASD, classical Heisenberg Monte Carlo temperature scan with the model's ground state and spin waves (4 spins and 48 couplings per cell, supercells of some thousands of spins): 25 s on 16 vCPUs (AMD EPYC).", "Together these used 39 vCPU-minutes."]}}